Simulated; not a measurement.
{"formula": "Mg2Al", "space_group": "Cmcm", "property": "optical response and colour of a metal", "method": {"name": "r²SCAN", "program": "dft", "known_error": "In our tests on 21 metals, its reflectance near 633 nm missed the measured one by 4 percentage points in the median, but by 19 to 28 in copper, TiN and AuAl₂, and in an earlier test by 38 in VN."}, "notes": ["The spectrum is that of independent particles, without local fields or spin–orbit coupling. The free electrons' damping isn't calculated, but taken as 0.1 eV. The transitions between bands are smeared by 0.1 eV, and their lifetimes, which would smooth peaks and dips, are left out.", "A reflectance is a flat surface's at normal incidence, and the colour is that of its mirror reflection in daylight. They and ε are means over polarisations. The film is free-standing and has that mean ε, and the sunlight is AM1.5G. The sphere is far smaller than the wavelength, and a value for a range is a mean over photon energy.", "The lowest plasmon is taken as the first energy at which ε₁ rises through zero with an ε₂ under 2, or under 5 if that zero is sharp. The strongest peak of energy loss can lie far higher. Over 8 eV ε₁ often grazes zero, so the plasmon can be many eV wide, and another zero could have counted. Its energy hasn't been tested against measurement."], "structure": {"cell": {"a": 3.039, "b": 16.018, "c": 4.947}, "sites": [["Mg", "4c", 0, 0.1046, 0.25], ["Mg", "4c", 0, 0.7844, 0.25], ["Al", "4c", 0, 0.4486, 0.25]], "relaxed_in": "r²SCAN", "starting_structure": "a calculated one from the Open Quantum Materials Database"}, "values": {"unscreened_plasma_energy_of_free_electrons_eV": 7.75, "least_unscreened_plasma_energy_over_polarisations_eV": 7.45, "polarisation_of_plasmon_and_onset": "none, as they are those of the mean ε", "lowest_plasmon_eV": 12.55, "interband_onset_eV": null, "reflectance_percent": {"450 nm": 88, "550 nm": 86, "633 nm": 86, "650 nm": 87}, "permittivity_at_633_nm": {"ε1": -34, "ε2": 17}, "interband_ε2": {"0.5 eV": 154, "0.75 eV": 109, "1 eV": 66, "1.25 eV": 46, "1.5 eV": 32, "2 eV": 16, "3 eV": 4.6, "5 eV": 0.88}, "plasmonic_quality_−ε1/ε2_at_633_nm": 2.0, "colour_CIELAB": {"L*": 94, "a*": 0, "b*": -1, "C*": 1}, "sunlight_absorbed_by_an_opaque_piece_percent": 13, "daylight_through_a_10_nm_film_percent": 16, "width_of_hyperbolic_range_eV": 0.0, "absorption_of_a_small_sphere_in_water_um2_per_um3": {"400 to 700 nm": 4.9, "700 to 1350 nm": 1.3}, "mean_interband_ε2_from_800_to_2500_nm": 77}, "ground_state": {"method": "r²SCAN", "program": "dft", "energy_above_hull_meV_per_atom": 41, "magnetic_order": "none"}, "notes_on_the_results": {"notes": ["The free electrons' plasma energy is 7.75 eV (7.4 along a, 7.7 along b and 8.0 along c). With the transitions between bands, the lowest plasmon lies at 12.55 eV, where the mean ε₁ rises through zero and ε₂, with the free electrons' part, is 0.05.", "The mean ε₂ of the transitions between bands is already over 1 at 0.3 eV, the lowest energy that is looked at, so no onset is given. A clear window, in which it stays under 1 just above the plasmon, is looked for only where the plasmon lies under 5 eV.", "At 633 nm, depending on the polarisation, it reflects 88% along a, 82% along b and 89% along c, a contrast of 6 points by the unrounded values.", "The absorption of a small sphere of it in water has no strong, clear peak between 0.5 and 5 eV, but rises to 97 μm² per μm³ by 5 eV. The sphere's plasmon needs ε₁ near −3.5 and a small ε₂.", "The remaining notes are on the crystal's structure and ground state.", "Another structure of this formula, one built by analogy with a form of Mg₂In, in space group P-62m, lies 13 meV per atom below the crystal."]}, "run_times": {"this_property": ["r²SCAN single point with independent-particle optics (6 atoms, 480 k-points, 240-point k-mesh for the optics, 62 bands, k·p interpolation between the k-points): 49 s on 4 vCPUs (Intel Xeon)."]}}